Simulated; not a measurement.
{"formula": "Y3OsO7", "space_group": "C222_1", "property": "band gap", "method": {"name": "HSE06, without phonons or spin–orbit coupling", "program": "dft", "known_error": "In our one test on a magnet of a 4d or 5d metal HSE06's gap was about 2 eV wider than the measured one, and in 44 magnetic insulators of 3d metals it missed by 0.7 eV on average."}, "notes": ["HSE06's band edges were sought on its k-mesh, at points where the ground state's bands lie at or near their edges, and where its own levels pointed to a narrower gap. So a place that symmetry doesn't fix is usually taken from those bands, and is only rough.", "Spin–orbit coupling, which is left out, may change this gap.", "Coordinates of k are in the reciprocal axes of the conventional cell.", "The remaining notes are on the crystal's structure and ground state.", "The magnetic orders were compared without spin–orbit coupling, which is strong on Os, and can change which is lowest.", "r²SCAN can choose the wrong magnetic order, or give one to a crystal that really has none."], "structure": {"cell": {"a": 7.415, "b": 10.441, "c": 7.374}, "sites": [["Y", "4a", 0.0039, 0, 0], ["Y", "8c", 0.2339, 0.2665, 0.7507], ["Os", "4a", 0.5, 0, 0], ["O", "4b", 0, 0.1306, 0.25], ["O", "4b", 0, 0.5655, 0.25], ["O", "4b", 0, 0.8623, 0.25], ["O", "8c", 0.195, 0.3762, 0.0291], ["O", "8c", 0.1974, 0.3767, 0.4723]], "relaxed_in": "r²SCAN", "starting_structure": "a calculated one from the Alexandria database"}, "values": {"band_gap_eV": 2.32, "gap_type": "indirect", "valence_top_at": "near k = (0.54, 0, 0.5)", "conduction_bottom_at": "Γ", "least_direct_gap_eV": 2.42, "least_direct_gap_at": "zone-boundary point k = (0.5, 0.5, 0)", "band_gap_with_spin_orbit_eV": null}, "ground_state": {"method": "r²SCAN", "program": "dft", "energy_above_hull_meV_per_atom": 0, "band_gap_eV": 1.09, "band_gap_with_spin_orbit_eV": 0.78, "magnetic_order": "antiferromagnetic"}, "notes_on_the_results": {"notes": ["HSE06 with spin–orbit coupling isn't set up here for magnets. The change that the coupling makes in r²SCAN would leave a gap of 2.00 eV, but what it does to this partly filled shell there needn't hold in HSE06.", "The remaining notes are on the crystal's structure and ground state.", "The crystal's structure is within 0.1 Å of space group Cmcm."]}, "run_times": {"this_property": ["HSE06 single point with band energies (22 atoms, 36 k-points, bands at 4 k-points, spin-polarised): 3.5 min on 16 vCPUs (AMD EPYC)."]}}